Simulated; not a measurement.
{"formula": "K3ScZr2S6", "space_group": "C2/m", "property": "orbital make-up of the electronic states", "method": {"name": "r²SCAN, with Löwdin's projections of the states", "program": "our DFT code", "known_error": "In our tests on 61 crystals, our DFT code and VASP agreed within 0.05 eV on a centre and 1 point on a share nine times in ten, but another choice of orbitals often changes a share by 10 to 60% of itself, and typically moves a centre by 0.1 eV, or by 0.3 for an early metal's d and 0.7 for a metal's p."}, "notes": ["Our DFT code projects the states on free atoms' orbitals, made orthogonal by Löwdin's method, and our own script averages over energy, so counts and shares are approximate.", "A shell's centre is the mean energy of the middle 80% of its filled states, over all its element's atoms, and its marks are the means around their 10% and 90% points. Its count includes its share of the bonds, so a formally empty shell has one too.", "Energies are from the Fermi level, and states are counted down to −17 eV. A shell may have gaps between its marks, so its centre is a mean and needn't be a level. Weight in a distant band can pull a mark far out, and the centre too.", "Densities of states are of both spins, and are converged to about 5%, except beside narrow peaks and in dips. Those at the Fermi level are averaged over about 0.1 eV, so beside a steep edge they take in its tail.", "The empty d shell of K isn't projected on, though those of Ca, Sr and Ba are. So the other atoms' figures take in part of that weight, and can read up to about a fifth higher than they would beside one of those three.", "The rest of the states lies in shells that aren't named, such as most elements' outer s, or in no orbital, as between the atoms. Most metals' empty p shells aren't projected on, so their neighbours' counts and shares take in part of that weight.", "The d shell of Sc is wide enough to take in part of the neighbours' states, so its weight in the filled states and at the Fermi level can be too high."], "structure": {"cell": {"a": 6.534, "b": 11.315, "c": 7.674, "beta": 106.48}, "sites": [["K", "2a", 0, 0, 0], ["K", "4g", 0, 0.3334, 0], ["Sc", "2d", 0, 0.5, 0.5], ["Zr", "4h", 0, 0.1666, 0.5], ["S", "4i", 0.2331, 0, 0.6991], ["S", "8j", 0.2331, 0.3333, 0.6991]], "relaxed_in": "r²SCAN", "starting_structure": "a calculated one from the Alexandria database"}, "values": {"filled_shells": {"K 3p": {"electrons_per_atom": 6.0, "centre_eV": -15.52, "lower_mark_eV": -15.8, "upper_mark_eV": -15.0}, "Sc 3d": {"electrons_per_atom": 1.7, "centre_eV": null, "lower_mark_eV": null, "upper_mark_eV": -0.2}, "Zr 4d": {"electrons_per_atom": 2.8, "centre_eV": null, "lower_mark_eV": null, "upper_mark_eV": -0.2}, "S 3p": {"electrons_per_atom": 4.9, "centre_eV": -4.35, "lower_mark_eV": -5.6, "upper_mark_eV": -3.2}}, "states_at_the_fermi_level_per_eV_per_atom": 0.41, "mean_states_per_eV_per_atom_in_ranges_from_the_fermi_level": {"−1.5 to 0 eV": 0.11, "−0.3 to 0 eV": 0.37, "0 to 0.3 eV": 0.53, "0 to 1.5 eV": 0.51}, "shares_at_the_fermi_level_percent": {"Zr 4d": 63, "Sc 3d": 15, "S 3p": 12, "the rest": 10}, "states_at_the_fermi_level_per_eV_per_atom_of_its_element": {"Sc 3d": 0.73, "Zr 4d": 1.54, "S 3p": 0.099}}, "ground_state": {"method": "r²SCAN", "program": "our DFT code", "energy_above_hull_meV_per_atom": 13, "magnetic_order": "none"}, "notes_on_the_results": {"notes": ["Part of Sc 3d lies far down, among the s bands, which pull its lower mark down to −10.0 eV, and can pull its centre too, which comes out at −3.96 eV, so neither is given as a value.", "Part of Zr 4d lies far down, among the s bands, which pull its lower mark down to −10.4 eV, and can pull its centre too, which comes out at −4.18 eV, so neither is given as a value.", "Within 1.5 eV of the Fermi level the density of states, per eV and atom and averaged over about 0.1 eV, is highest (0.79) at +0.35 eV. It stays above half of that from −0.08 to +0.47 eV. Unaveraged, it is under 0.002, as in a gap or a very light band, from about −2.44 to −0.64 eV."]}, "run_times": {"this_property": ["Our DFT code, r²SCAN single point with density of states (12 atoms, 245 k-points, 1,296-point k-mesh for the density of states): 46 s on 16 vCPUs (Intel Xeon)."]}}